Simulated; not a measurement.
{"title": "As in place of Sb, by its depth in InSb(110)", "sort": "surface segregation", "process": "epitaxy on InSb from the vapour, or its doping, pretreatment or contamination", "equation": "As (deep) + Sb (shallow) → As (shallow) + Sb (deep)", "surface": "InSb(110): unreconstructed, and the face of cleavage rather than the usual one of growth. It is clean.", "series": [{"series": "surface segregation, as the crystal changes (dopant: As; its sublattice: anion sites; face: (110); cover: none)", "what_changes": "the crystal", "here": "InSb"}, {"series": "surface segregation, as the dopant changes (its sublattice: anion sites; crystal: InSb; face: (110); cover: none)", "what_changes": "the dopant", "here": "As"}], "method": {"slab": "The slab has 9 atomic layers, and was built at the bulk's r²SCAN+rVV10 lattice constants. Its lowest layer is held, as is the underside's ending of H. The top's reconstruction and cover were chosen, and weren't tested against others. The dopant was relaxed from the lattice's sites. No other form, such as an interstitial, was searched for. For this record DFT relaxed all but the 24 held atoms of the slab's 120 (In₅₄Sb₅₃AsH₁₂), in a periodic cell of 13.83 by 13.04 Å at 90° (1.80 nm²) that is 32.5 Å high.", "dft": "Plane-wave PAW DFT in our DFT code, with a cutoff of 510 eV (around which the plane waves fade out), a 2×2 mesh of k-points shifted from Γ by 0.5 and 0.5 of a step, Gaussian smearing of 0.02 eV and a dipole correction. Structures were converged on r²SCAN+rVV10's own forces, to 0.03 eV/Å unless a doubt says otherwise, by our optimiser, in which a learned potential only chooses the next point. Each energy is then a single point with a search for lower electronic states, magnetic ones included. The values in HSE06-D3(BJ), rev-vdW-DF2, RPBE and ωB97M-V are such single points on r²SCAN+rVV10's structures, and not those methods' own minima or saddles. RPBE has no dispersion term, so can put a state that dispersion binds, as it does a large adsorbed molecule, far too high.", "search": "Each slab was relaxed by DFT from the built lattice, with no search for rebuilt forms, so a lower form may exist."}, "known_errors": ["This sort of step missed our check against measurements. Against 6 measured segregation enthalpies on Si(001) and Ge(001), r²SCAN+rVV10 was off by 0.29 eV on average (53% of their mean size), and too low in 4. On the same structures the error was 0.30 eV (53%) in HSE06-D3(BJ), 0.26 eV (47%) in rev-vdW-DF2, 0.28 eV (51%) in RPBE. Of 9 differences over 0.3 eV between those cases, r²SCAN+rVV10 had the right sign in 8, and was off by 0.39 eV (72%) on average. The references are all one laboratory's, from growth that may not have reached equilibrium, and no compound was checked.", "On our structures, mostly of non-metals, VASP's single points repeated 133 of r²SCAN+rVV10's barriers to 0.008 eV on average (1% of their mean size), and 159 reaction energies to 0.012 eV (1%). A finer k-mesh moved such values by under 0.01 eV on average (under 1%), and by 0.17 eV at most.", "Segregation energies can depend more on the k-mesh than that average, where the dopant gives a carrier. A dopant can also give its carrier to the surface's own states, and its energy then needn't have levelled off by the deep reference's layer.", "Energies are electronic ones, extrapolated to no smearing, with no zero-point, thermal or entropy terms and no spin–orbit coupling. They hold for this slab and coverage, and the slab's size wasn't varied for this case."], "values": [{"quantity": "segregation energy to the top atomic layer", "definition": "The neutral slab's energy with the As atom there, less that with it in the sixth atomic layer, so it's negative where the shallower site is favoured. There is one As atom to 180 Å² of the face, so neither state is the dilute bulk's.", "eV": {"r²SCAN+rVV10": 0.11, "HSE06-D3(BJ)": 0.06, "rev-vdW-DF2": 0.13, "RPBE": 0.13, "ωB97M-V": 0.06}, "agreement": "The slab's 4 methods with dispersion agree on the sign, and span 0.07 eV, or 64% of r²SCAN+rVV10's value. RPBE, without dispersion, has the same sign as r²SCAN+rVV10."}, {"quantity": "segregation energy to the second atomic layer", "definition": "As for the value before, at this site.", "eV": {"r²SCAN+rVV10": -0.03, "HSE06-D3(BJ)": -0.04, "rev-vdW-DF2": -0.01, "RPBE": 0.0, "ωB97M-V": -0.05}, "agreement": "The slab's 4 methods with dispersion agree on the sign, and span 0.04 eV."}, {"quantity": "segregation energy to the third atomic layer", "definition": "As for the value before, at this site.", "eV": {"r²SCAN+rVV10": 0.05, "HSE06-D3(BJ)": 0.04, "rev-vdW-DF2": 0.05, "RPBE": 0.06, "ωB97M-V": 0.04}, "agreement": "The slab's 4 methods with dispersion agree on the sign, and span 0.01 eV. RPBE, without dispersion, has the same sign as r²SCAN+rVV10."}, {"quantity": "segregation energy to the fourth atomic layer", "definition": "As for the value before, at this site.", "eV": {"r²SCAN+rVV10": 0.0, "HSE06-D3(BJ)": 0.0, "rev-vdW-DF2": 0.0, "RPBE": -0.01, "ωB97M-V": 0.0}, "agreement": "The slab's 4 methods with dispersion span 0.00 eV."}], "states": {"about": "All of these are r²SCAN+rVV10's, unless a key names another method. An atom's number is its place in the cell, and a bonded neighbour is any atom within about 1.3 times the sum of the covalent radii, which at a saddle can be a mere contact. A slab's gap and edges are those of the whole thin slab at its k-points, surface states and underside included, so they aren't the material's own. Those points omit Γ, so they can overstate even the slab's gap, and serve only to compare states. The dipole is the whole cell's, and is positive where its positive end is on top.", "each": [{"state": "As in the top atomic layer", "formula": "In₅₄Sb₅₃AsH₁₂", "forms_relaxed_by_dft": 1, "bonded_neighbours_Å": {"As4": "In7 2.63, In8 2.63, In16 2.65"}, "bader_charges_e": {"As4": -0.69}, "gap_eV": {"r²SCAN+rVV10": 1.28, "HSE06-D3(BJ)": 1.58}, "band_edges_from_the_vacuum_eV": {"r²SCAN+rVV10": {"highest_filled": -4.91, "lowest_empty": -3.63}, "HSE06-D3(BJ)": {"highest_filled": -5.02, "lowest_empty": -3.44}}, "dipole_e_Å": 0.24, "positions_Å": "As4 2.31 4.59 25.93; In7 0.10 5.86 25.26; In8 4.52 5.86 25.26; In16 2.30 3.21 23.66"}, {"state": "As in the second atomic layer", "formula": "In₅₄Sb₅₃AsH₁₂", "forms_relaxed_by_dft": 1, "bonded_neighbours_Å": {"As20": "In8 2.63, In32 2.68, In22 2.69, In23 2.69"}, "bader_charges_e": {"As20": -0.81}, "gap_eV": {"r²SCAN+rVV10": 1.28, "HSE06-D3(BJ)": 1.58}, "band_edges_from_the_vacuum_eV": {"r²SCAN+rVV10": {"highest_filled": -4.93, "lowest_empty": -3.65}, "HSE06-D3(BJ)": {"highest_filled": -5.04, "lowest_empty": -3.46}}, "dipole_e_Å": 0.22, "positions_Å": "In8 4.61 6.08 25.13; As20 4.61 8.07 23.42; In22 2.41 9.61 23.61; In23 6.81 9.61 23.61; In32 4.61 6.47 21.27"}, {"state": "As in the third atomic layer", "formula": "In₅₄Sb₅₃AsH₁₂", "forms_relaxed_by_dft": 1, "bonded_neighbours_Å": {"As28": "In40 2.68, In31 2.69, In32 2.69, In16 2.69"}, "bader_charges_e": {"As28": -0.81}, "gap_eV": {"r²SCAN+rVV10": 1.3, "HSE06-D3(BJ)": 1.6}, "band_edges_from_the_vacuum_eV": {"r²SCAN+rVV10": {"highest_filled": -4.92, "lowest_empty": -3.62}, "HSE06-D3(BJ)": {"highest_filled": -5.03, "lowest_empty": -3.43}}, "dipole_e_Å": 0.24, "positions_Å": "In16 2.31 3.27 23.47; As28 2.31 4.78 21.24; In31 0.11 6.32 21.19; In32 4.50 6.32 21.19; In40 2.31 3.23 19.05"}, {"state": "As in the fourth atomic layer", "formula": "In₅₄Sb₅₃AsH₁₂", "forms_relaxed_by_dft": 1, "bonded_neighbours_Å": {"As44": "In32 2.66, In56 2.67, In46 2.68, In47 2.68"}, "bader_charges_e": {"As44": -0.8}, "gap_eV": {"r²SCAN+rVV10": 1.27, "HSE06-D3(BJ)": 1.57}, "band_edges_from_the_vacuum_eV": {"r²SCAN+rVV10": {"highest_filled": -4.93, "lowest_empty": -3.65}, "HSE06-D3(BJ)": {"highest_filled": -5.04, "lowest_empty": -3.47}}, "dipole_e_Å": 0.23, "positions_Å": "In32 4.61 6.48 21.05; As44 4.61 8.04 18.89; In46 2.41 9.58 18.94; In47 6.81 9.58 18.94; In56 4.61 6.48 16.73"}, {"state": "As in the sixth atomic layer", "formula": "In₅₄Sb₅₃AsH₁₂", "forms_relaxed_by_dft": 1, "bonded_neighbours_Å": {"As68": "In80 2.67, In56 2.67, In71 2.68, In70 2.68"}, "bader_charges_e": {"As68": -0.81}, "gap_eV": {"r²SCAN+rVV10": 1.3, "HSE06-D3(BJ)": 1.6}, "band_edges_from_the_vacuum_eV": {"r²SCAN+rVV10": {"highest_filled": -4.92, "lowest_empty": -3.63}, "HSE06-D3(BJ)": {"highest_filled": -5.04, "lowest_empty": -3.44}}, "dipole_e_Å": 0.23, "positions_Å": "In56 4.61 6.48 16.47; As68 4.61 8.04 14.30; In70 2.41 9.58 14.29; In71 6.81 9.58 14.29; In80 4.61 6.48 12.14"}]}, "run_times": ["r²SCAN+rVV10 relaxation in our DFT code, with the learned potential PET-MAD choosing the steps, 5 runs (120 atoms): 298 to 549 s each on 16 vCPUs (AMD EPYC, Intel Xeon).", "r²SCAN+rVV10 single point in our DFT code, with a search for lower electronic states, 5 runs (120 atoms): 307 to 643 s each on 16 vCPUs (AMD EPYC, AMD EPYC 9755, Intel Xeon Platinum 8488C).", "rev-vdW-DF2 single point in our DFT code, with a search for lower electronic states, 5 runs (120 atoms): 172 to 376 s each on 16 vCPUs (AMD EPYC, AMD EPYC 9755, Intel Xeon 6975P-C).", "RPBE single point in our DFT code, with a search for lower electronic states, 5 runs (120 atoms): 190 to 357 s each on 16 vCPUs (AMD EPYC, AMD EPYC 9755).", "HSE06-D3(BJ) single point in our DFT code, with a search for lower electronic states, 5 runs (120 atoms): 895 to 3,605 s each on 32 vCPUs (AMD EPYC, Intel Xeon).", "ωB97M-V single point in our DFT code, with a search for lower electronic states, 4 runs (120 atoms): 5,003 to 6,219 s each on 32 vCPUs (AMD EPYC).", "a run of our DFT code that needed more memory (120 atoms): 3,285 s on 32 vCPUs (Intel Xeon).", "ωB97M-V single point in our DFT code, with a search for lower electronic states (120 atoms): 169 s on one H100."]}